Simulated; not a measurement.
{"formula": "CdV2O(PO4)2", "space_group": "Pnma", "property": "magnetic ordering temperature, exchange couplings and magnons", "method": {"name": "r²SCAN+U (U = 1 eV on V) fit to collinear orders' energies, with a classical Monte Carlo", "program": "The DFT code and UppASD 6.0.2", "known_error": "On oxides and fluorides with a U it was mostly too low, and came within a quarter of the measured ordering temperature for 7 of 9 in our first test but only 1 of 11 in a second, where it gave 0.1 to 2 times the measured one, and it was far too high for a ferromagnetic iodide."}, "notes": ["These values belong to the calculated collinear order, which may well not be the real one, and another order would have others.", "The couplings are from the energies of collinear orders, with the relaxed crystal held. 24 runs were made, in cells of up to 112 atoms. The k-meshes have 8 to 18 points.", "The Curie–Weiss temperature is much rougher than an ordering temperature, and can have the wrong sign where couplings compete.", "A coupling's neighbours are the number of such pairs that an atom of its first site has, on average.", "With the same couplings, quantum spins S would have mean-field and Curie–Weiss temperatures (S + 1)/S times as large as these classical ones.", "With a U the couplings and magnons may still be too strong. Classical spins order too low, which can hide that in the temperature.", "An element's sites are numbered as they come in the structure.", "The remaining notes are on the crystal's structure and ground state.", "In our tests on oxides, the gap in r²SCAN with a U missed measured ones by 0.5 eV on average, and was about as often too wide as too narrow.", "r²SCAN+U can choose the wrong magnetic order, or give one to a crystal that really has none."], "caution": "The crystal's structure or ground state is in some doubt; see the notes after the results.", "structure": {"cell": {"a": 14.393, "b": 6.315, "c": 7.25}, "sites": [["Cd", "4c", 0.2217, 0.25, 0.1236], ["V", "4a", 0, 0, 0], ["V", "4c", 0.1223, 0.25, 0.6512], ["P", "4c", 0.3074, 0.25, 0.6093], ["P", "4c", 0.4319, 0.25, 0.1288], ["O", "4c", 0.0005, 0.25, 0.5248], ["O", "4c", 0.0504, 0.25, 0.8733], ["O", "4c", 0.2349, 0.25, 0.4519], ["O", "4c", 0.2473, 0.25, 0.786], ["O", "4c", 0.481, 0.25, 0.3184], ["O", "8d", 0.1315, 0.5486, 0.1035], ["O", "8d", 0.1355, 0.5593, 0.6235]], "relaxed_in": "r²SCAN+U (U = 1 eV on V)", "starting_structure": "a measured one from the Crystallography Open Database"}, "values": {"curie_temperature_K": 30, "mean_field_temperature_K": 130, "curie_weiss_temperature_K": 128, "model_keeps_the_order": true, "magnon_bandwidth_meV": 53, "spin_wave_stiffness_meV_Å2": 15, "exchange_stiffness_pJ_per_m": 0.14, "mean_spins_with_what_they_induce_μB": {"V1": 2.0, "V2": 2.0}, "chief_couplings": [{"pair": "V1–V1", "distance_Å": 3.16, "neighbours": 2, "J_meV": 6.4}, {"pair": "V1–V1", "distance_Å": 6.31, "neighbours": 2, "J_meV": -0.23}, {"pair": "V1–V2", "distance_Å": 3.46, "neighbours": 2, "J_meV": 12.5}, {"pair": "V1–V2", "distance_Å": 5.28, "neighbours": 2, "J_meV": -0.12}, {"pair": "V1–V2", "distance_Å": 5.65, "neighbours": 2, "J_meV": 0.48}, {"pair": "V1–V2", "distance_Å": 5.77, "neighbours": 2, "J_meV": 0.39}, {"pair": "V2–V2", "distance_Å": 5.21, "neighbours": 2, "J_meV": 0.14}, {"pair": "V2–V2", "distance_Å": 6.31, "neighbours": 2, "J_meV": -0.22}, {"pair": "V2–V2", "distance_Å": 6.92, "neighbours": 2, "J_meV": 0.5}]}, "ground_state": {"method": "r²SCAN+U", "program": "dft", "energy_above_hull_meV_per_atom": 0, "magnetic_order": "ferromagnetic", "kind_of_order_is_decided_in_this_method": false}, "notes_on_the_results": {"notes": ["They are fitted to E = −Σ J e·e over pairs of unit vectors, so a positive J favours parallel spins. There are 15 couplings, out to 7.3 Å, which take in those of longer bonds. Of the couplings, 6 are too small to tell from none, and taken as none. The fit misses the energies by 0.03 meV per spin, where those energies span 26 meV per spin.", "All of one atom's couplings add up to: V1 +38.8, V2 +27.4 meV.", "In the model this order is stable against every small turn, so no spiral, canting or other order lies lower.", "The magnons are from linear spin-wave theory without anisotropy. Their stiffness is the geometric mean of three principal values that run from 2.3 to 69 meV Å².", "The remaining notes are on the crystal's structure and ground state.", "The magnetic order is undecided, since the lowest states are too close to rank with confidence.", "The gap depends on the order: in r²SCAN+U and on the same k-points, another state, with opposed spins and no net moment, has a gap that is 0.17 eV wider."]}, "run_times": {"this_property": ["r²SCAN+U single point, 24 runs (spin-polarised): from 22 s (56 atoms, 18 k-points) to 2.3 min (112 atoms, 8 k-points) on 16 vCPUs, summing to 25 min.", "UppASD, classical Heisenberg Monte Carlo temperature scan with the model's ground state and spin waves (8 spins and 52 couplings per cell, supercells of some thousands of spins): 25 s on 16 vCPUs (AMD EPYC).", "Together these used 6.8 vCPU-hours."]}}